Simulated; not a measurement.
{"formula": "Ti10Ge3Si3", "space_group": "P-62m", "property": "Bader charges", "method": {"name": "r²SCAN, with Bader's analysis of the density", "program": "our DFT code", "known_error": "In our tests on over 100 crystals, our DFT code's and VASP's mean charges of an element differed by 0.01 e in the median, and by about 0.3 e at most, in perchlorates, where our DFT code's match a calculation with all the electrons."}, "notes": ["Sites are numbered by element in the order of the structure's list, and are given only where an element's atoms differ by 0.05 e or more.", "A Bader charge is not an oxidation state: in a salt it's usually smaller, and in an alloy it also counts how the atoms share the space.", "Our own script averages the atoms' charges, and gives any maximum of the density on a bond between two like atoms of a non-metal or metalloid to those atoms.", "Electrons between the atoms, as in an electride, count as an atom's unless the density has a maximum there."], "values": {"mean_charges_e": {"Ti": 1.12, "Ge": -1.81, "Si": -1.93}, "charges_of_unlike_sites_e": {"Ti1": 1.13, "Ti2": 1.15, "Ti3": 1.1}, "mean_basin_volumes_Å3": {"Ti": 11.7, "Ge": 22.3, "Si": 22.4}}, "structure": {"cell": {"a": 7.496, "c": 5.155}, "sites": [["Ti", "3f", 0.2503, 0, 0], ["Ti", "3g", 0.7486, 0, 0.5], ["Ti", "4h", "1/3", "2/3", 0.2534], ["Ge", "3f", 0.6083, 0, 0], ["Si", "3g", 0.389, 0, 0.5]], "relaxed_in": "r²SCAN", "starting_structure": "a calculated one from the Alexandria database"}, "ground_state": {"method": "r²SCAN", "program": "our DFT code", "energy_above_hull_meV_per_atom": 2, "magnetic_order": "none"}, "run_times": {"this_property": ["Our DFT code, r²SCAN single point with Bader charges (16 atoms, 490 k-points): 57 s on 4 vCPUs (AMD EPYC)."]}}